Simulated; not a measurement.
{"formula": "LuTaO4", "space_group": "P2/c", "property": "electric field gradients and quadrupole couplings", "method": {"name": "r²SCAN", "program": "dft", "known_error": "In our tests on 74 crystals, 83 quadrupole couplings of various elements lay typically 10% from the measured ones, and within 25% four times in five, though small ones can be far off."}, "notes": ["The gradients are for atoms at rest. Vzz is the tensor's principal value of largest size. A coupling is the size of eQVzz/h, for the isotope's tabulated quadrupole moment Q (Stone, IAEA, INDC(NDS)-0833, 2021). A site's number counts its element's sites in the structure's order.", "Spin–orbit coupling is left out, which can move the gradients at and beside Lu and Ta. In our tests it moved some heavy elements' by next to nothing, and Bi's in Bi₂Se₃ by over half.", "The remaining notes are on the crystal's structure and ground state.", "In a wide-gap oxide of Ti, V, Nb, Ta, Mo or W, the gap in r²SCAN is typically 0 to 15% below the measured edge of absorption, by our tests.", "With spin–orbit coupling a gap in r²SCAN is usually too narrow, so it needn't be nearer the real one than the gap without."], "caution": "Some of these results are doubtful; see the notes after them.", "structure": {"cell": {"a": 5.054, "b": 5.428, "c": 5.232, "beta": 96.04}, "sites": [["Lu", "2e", 0, 0.2309, 0.25], ["Ta", "2f", 0.5, 0.6967, 0.25], ["O", "4g", 0.2476, 0.0833, 0.595], ["O", "4g", 0.267, 0.4326, -0.0008]], "relaxed_in": "r²SCAN", "starting_structure": "a calculated one from the Materials Project"}, "values": {"sites": {"Lu": {"Vzz_1e21_V_per_m2": -12.4, "asymmetry": 0.02, "isotope": "175Lu", "quadrupole_coupling_size_MHz": 1048, "highest_NQR_line_MHz": 224}, "Ta": {"Vzz_1e21_V_per_m2": -29.5, "asymmetry": 0.14, "isotope": "181Ta", "quadrupole_coupling_size_MHz": 2265, "highest_NQR_line_MHz": 484}, "O1": {"Vzz_1e21_V_per_m2": 1.16, "asymmetry": 0.95, "Vzz_axis": "at 69° to its shortest bond (to Ta)", "isotope": "17O", "quadrupole_coupling_size_MHz": 0.72, "highest_NQR_line_MHz": 0.192}, "O2": {"Vzz_1e21_V_per_m2": 1.64, "asymmetry": 0.88, "Vzz_axis": "at 36° to its shortest bond (to Ta)", "isotope": "17O", "quadrupole_coupling_size_MHz": 1.01, "highest_NQR_line_MHz": 0.273}}}, "ground_state": {"method": "r²SCAN", "program": "dft", "energy_above_hull_meV_per_atom": 0, "magnetic_order": "none"}, "notes_on_the_results": {"notes": ["By Löwdin's projections, O1's p orbital along the axis of Vzz holds 1.64 electrons, and the two across it 1.65 each on average; O2's p orbital along the axis of Vzz holds 1.64 electrons, and the two across it 1.68 each on average. These counts move charge from anions to cations, so they compare only between sites with like neighbours, and to about 0.03 electron. So small an imbalance says little about the gradient.", "Where the asymmetry is near 1, Vzz's sign and axis say little."]}, "run_times": {"this_property": ["r²SCAN single point with electric field gradients (12 atoms, 280 k-points): 16 s on 4 vCPUs (AMD EPYC).", "r²SCAN single point (12 atoms, 280 k-points): 31 s on 4 vCPUs (Intel Xeon).", "Together these used 3.1 vCPU-minutes."]}}